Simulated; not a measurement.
{"formula": "C6H6CoN8O4", "space_group": "C2/c", "property": "Bader charges", "method": {"name": "r²SCAN+rVV10, with Bader's analysis of the density", "program": "our DFT code", "known_error": "In our tests on over 100 crystals, our DFT code's and VASP's mean charges of an element differed by 0.01 e in the median, and by about 0.3 e at most, in perchlorates, where our DFT code's match a calculation with all the electrons."}, "notes": ["Sites are numbered by element in the order of the structure's list, and are given only where an element's atoms differ by 0.05 e or more.", "A Bader charge is not an oxidation state: in a salt it's usually smaller, and in an alloy it also counts how the atoms share the space.", "Our own script averages the atoms' charges, and gives any maximum of the density on a bond between two like atoms of a non-metal or metalloid to those atoms.", "The remaining notes are on the crystal's structure and ground state.", "Without a U, the gap in r²SCAN+rVV10 of a compound with moments on an open d shell can be several times too narrow.", "r²SCAN+rVV10 can choose the wrong magnetic order, or give one to a crystal that really has none."], "caution": "The crystal's structure or ground state is in some doubt; see the notes after the results.", "values": {"mean_charges_e": {"Co": 1.46, "C": 1.06, "O": -1.26, "N": -0.46, "H": 0.16}, "charges_of_unlike_sites_e": {"C1": 1.78, "C2": 0.3, "C3": 1.08, "N1": -0.08, "N2": -0.79, "N3": -0.88, "N4": -0.09, "H1": 0.13, "H2": 0.13, "H3": 0.22}, "mean_basin_volumes_Å3": {"Co": 9.1, "C": 7.2, "O": 14.8, "N": 11.9, "H": 4.8}}, "structure": {"cell": {"a": 14.333, "b": 8.017, "c": 9.486, "beta": 118.39}, "sites": [["Co", "4e", 0, 0.0452, 0.25], ["C", "8f", 0.0258, 0.2269, 0.5447], ["C", "8f", 0.0918, 0.3538, 0.6751], ["C", "8f", 0.2158, 0.1232, 0.2551], ["O", "8f", 0.0303, 0.1301, 0.9233], ["O", "8f", 0.0287, 0.2348, 0.415], ["N", "8f", 0.169, 0.4813, 0.0408], ["N", "8f", 0.1644, 0.0444, 0.3195], ["N", "8f", 0.1815, 0.4152, 0.6597], ["N", "8f", 0.2383, 0.0424, 0.9461], ["H", "8f", 0.0407, 0.4596, 0.6647], ["H", "8f", 0.1209, 0.2988, 0.7934], ["H", "8f", 0.1815, 0.1977, 0.1478]], "relaxed_in": "r²SCAN+rVV10", "starting_structure": "a measured one from the Crystallography Open Database"}, "ground_state": {"method": "r²SCAN+rVV10", "program": "our DFT code", "energy_above_hull_meV_per_atom": 276, "magnetic_order": "ferromagnetic", "kind_of_order_is_decided_in_this_method": false}, "notes_on_the_results": {"notes": ["The remaining notes are on the crystal's structure and ground state.", "The magnetic order is undecided, since the lowest states are too close to rank with confidence."]}, "run_times": {"this_property": ["Our DFT code, r²SCAN+rVV10 single point with Bader charges (50 atoms, 96 k-points, spin-polarised): 3.0 min on 16 vCPUs (AMD EPYC)."]}}